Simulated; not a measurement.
{"material": "amorphous Be₀.₉Ti₀.₁O₁.₁ on Ge", "family": "amorphous insulators on silicon, germanium and other cubic channels", "design": {"channel": "Ge", "host": "Be", "guest": "Ti", "share": 0.1, "nitrogen": 0}, "what": "one periodic stack of amorphous Be₀.₉Ti₀.₁O₁.₁ and Ge(001), with two interfaces", "formula": "Be75Ti8Ge88O107", "method": "A stack is periodic, with two abrupt interfaces on Ge(001), and has no native oxide, interlayer, hydrogen or fixed charge. The insulator has just enough extra anions to take the electrons of the faces' cut bonds. The insulator was melted and quenched between the faces by the learned potential PET-MAD, with every mass set to 25 u, under restraints that keep the channel whole, its back bonds free of anions, the anions apart and the film unpolarised. Then r²SCAN relaxed it for up to about eight steps at one k-point, with the channel's inner planes held, and lined up the two sides by the potentials at their atoms. The insulator's edges are medians over 6 cells of the glass alone, which PET-MAD quenched and r²SCAN relaxed. They are from PBE0 with 1/ε∞ of exact exchange, in one snapshot of PET-MAD's zero-point and 300 K vibrations. The channel's edges are HSE06's at r²SCAN's lattice, with the valence edge raised as spin–orbit coupling raises r²SCAN's. The code is our DFT code, but for the channel's lattice and spin–orbit shift and the glass's ε∞, which are VASP's.", "check_against_measurements": {"summary": "This method failed its check, against internal photoemission from one group on 12 channels and photoemission from seven groups on silicon. Between channels, a change in the insulator's conduction edge over the channel's valence edge was 0.68 eV off (root mean square), where 0.5 was allowed and predicting no change gives 0.70. A change of insulator was 0.69 eV off for electrons, against 0.64, and 0.87 for holes, against 0.92. Without silica, both were about twice as far off as predicting no change. Against internal photoemission, the conduction edges of insulators other than silica lay 0.5 eV too low on silicon, on average, and 0.5 eV too high on germanium. Barriers for holes were 0.7 eV too high on average, and Al₂O₃'s and HfO₂'s on silicon 0.9 to 2.3 eV too high. Nine of the alloy channels weren't compared, SiGe among them. The channel's gap, which the barrier for electrons subtracts, is unchecked, as are the density, the permittivity and the bonds.", "properties": {}}, "caveats": ["The potential feels no long-range field, and it sets where the ions near the interface end up, and so the interface's dipole. Melting eight pairs again in r²SCAN moved their mean barriers by up to 0.7 eV, and the standard errors leave that out.", "A stack has a gap if r²SCAN gives it over 0.3 eV at its one k-point. The others are averaged in, and the mean is unsound if they are the majority.", "By our own rule, a cell is partly crystallised if its cations' strongest Bragg peak is over half a perfect crystal's. Glassy ones have 0.15 to 0.4 of it, and some lie between.", "The hybrid's gaps of these glasses can miss those of real films by about 2 eV either way. Silica's is 9.9 eV against a measured 8.9 (Afanas'ev and Stesmans, 2000)."], "this_stack": {"electron_barrier_ev": 3.297, "hole_barrier_ev": 2.763, "r2scan_gap_at_one_k_point_ev": 0.089}, "mean_of_all_stacks": {"electron_barrier_ev": 2.776, "hole_barrier_ev": 3.285, "percent_with_a_gap": 80.0}, "partly_crystallised": false, "strongest_bragg_peak_of_the_cations": 0.164, "mean_atom_of_the_channel_faces": {"bonds_to_insulator_anions": 1.938, "bonds_to_insulator_cations": 0.0, "bonds_along_the_face": 0.125, "share_with_under_four_bonds": 0.0}, "largest_force_left_ev_angstrom": 0.084, "quench_ps": 15.0, "structure_from_learned_potential": {"lattice_angstrom": [[11.361, 0.0, 0.0], [0.0, 11.361, 0.0], [0.0, 0.0, 29.476]], "sites_fractional": [["Ge", 0.0491, 0.0317, 0.4796], ["Ge", 0.256, 0.2497, 0.4751], ["Ge", 0.9826, 0.4883, 0.4823], ["Ge", 0.2948, 0.7791, 0.474], ["Ge", 0.4966, 0.987, 0.4864], ["Ge", 0.7799, 0.2698, 0.4789], ["Ge", 0.4596, 0.4471, 0.4953], ["Ge", 0.7515, 0.7242, 0.4807], ["Ge", 0.1299, 0.3846, 0.4335], ["Ge", 0.3885, 0.1212, 0.4332], ["Ge", 0.1438, 0.8835, 0.4309], ["Ge", 0.3925, 0.6126, 0.4374], ["Ge", 0.6208, 0.3789, 0.439], ["Ge", 0.8906, 0.1264, 0.4334], ["Ge", 0.6374, 0.8756, 0.4382], ["Ge", 0.8789, 0.6194, 0.4295], ["Ge", 0.0055, 0.2565, 0.3853], ["Ge", 0.259, 0.0079, 0.3831], ["Ge", 0.0065, 0.7545, 0.3866], ["Ge", 0.2557, 0.5082, 0.3865], ["Ge", 0.5073, 0.2525, 0.3867], ["Ge", 0.7553, 0.002, 0.3878], ["Ge", 0.509, 0.7499, 0.3883], ["Ge", 0.7447, 0.4981, 0.3856], ["Ge", 0.125, 0.125, 0.3372], ["Ge", 0.375, 0.375, 0.3372], ["Ge", 0.125, 0.625, 0.3372], ["Ge", 0.375, 0.875, 0.3372], ["Ge", 0.625, 0.125, 0.3372], ["Ge", 0.875, 0.375, 0.3372], ["Ge", 0.625, 0.625, 0.3372], ["Ge", 0.875, 0.875, 0.3372], ["Ge", 0.0, 0.0, 0.2891], ["Ge", 0.25, 0.25, 0.2891], ["Ge", 0.0, 0.5, 0.2891], ["Ge", 0.25, 0.75, 0.2891], ["Ge", 0.5, 0.0, 0.2891], ["Ge", 0.75, 0.25, 0.2891], ["Ge", 0.5, 0.5, 0.2891], ["Ge", 0.75, 0.75, 0.2891], ["Ge", 0.125, 0.375, 0.2409], ["Ge", 0.375, 0.125, 0.2409], ["Ge", 0.125, 0.875, 0.2409], ["Ge", 0.375, 0.625, 0.2409], ["Ge", 0.625, 0.375, 0.2409], ["Ge", 0.875, 0.125, 0.2409], ["Ge", 0.625, 0.875, 0.2409], ["Ge", 0.875, 0.625, 0.2409], ["Ge", 0.0, 0.25, 0.1927], ["Ge", 0.25, 0.0, 0.1927], ["Ge", 0.0, 0.75, 0.1927], ["Ge", 0.25, 0.5, 0.1927], ["Ge", 0.5, 0.25, 0.1927], ["Ge", 0.75, 0.0, 0.1927], ["Ge", 0.5, 0.75, 0.1927], ["Ge", 0.75, 0.5, 0.1927], ["Ge", 0.125, 0.125, 0.1445], ["Ge", 0.375, 0.375, 0.1445], ["Ge", 0.125, 0.625, 0.1445], ["Ge", 0.375, 0.875, 0.1445], ["Ge", 0.625, 0.125, 0.1445], ["Ge", 0.875, 0.375, 0.1445], ["Ge", 0.625, 0.625, 0.1445], ["Ge", 0.875, 0.875, 0.1445], ["Ge", 0.0052, 0.0031, 0.0949], ["Ge", 0.2418, 0.254, 0.0964], ["Ge", 0.0044, 0.5031, 0.0962], ["Ge", 0.2564, 0.7467, 0.0942], ["Ge", 0.4967, 0.0002, 0.0938], ["Ge", 0.7539, 0.243, 0.097], ["Ge", 0.5079, 0.4964, 0.0966], ["Ge", 0.7393, 0.7554, 0.0946], ["Ge", 0.125, 0.3787, 0.0443], ["Ge", 0.3562, 0.1224, 0.0502], ["Ge", 0.1381, 0.882, 0.0482], ["Ge", 0.3919, 0.6221, 0.0471], ["Ge", 0.6338, 0.3688, 0.05], ["Ge", 0.8821, 0.1315, 0.0454], ["Ge", 0.6129, 0.8753, 0.0409], ["Ge", 0.8735, 0.6273, 0.0519], ["Ge", 0.9608, 0.2969, 0.9978], ["Ge", 0.2307, 0.0193, 0.9908], ["Ge", 0.9832, 0.7772, 0.0092], ["Ge", 0.2874, 0.4778, 0.9991], ["Ge", 0.4865, 0.2497, 0.0087], ["Ge", 0.7702, 0.9868, 0.9992], ["Ge", 0.5065, 0.7249, 0.9831], ["Ge", 0.7982, 0.4599, 0.0074], ["O", 0.8085, 0.715, 0.8345], ["O", 0.5269, 0.935, 0.9068], ["Be", 0.2288, 0.4804, 0.6331], ["Be", 0.3005, 0.1037, 0.8984], ["Ti", 0.9675, 0.955, 0.7707], ["O", 0.5155, 0.4922, 0.5466], ["O", 0.8435, 0.3672, 0.798], ["O", 0.7023, 0.0475, 0.6929], ["Be", 0.9586, 0.705, 0.5449], ["Be", 0.7321, 0.1706, 0.7256], ["Be", 0.386, 0.2561, 0.7244], ["O", 0.7643, 0.8704, 0.8951], ["O", 0.155, 0.3881, 0.8907], ["Be", 0.168, 0.0364, 0.7195], ["Be", 0.3707, 0.627, 0.9212], ["O", 0.1759, 0.5509, 0.5877], ["Be", 0.9097, 0.0183, 0.561], ["Be", 0.331, 0.3014, 0.584], ["Be", 0.9835, 0.9332, 0.6606], ["Be", 0.4755, 0.4329, 0.9362], ["Be", 0.2087, 0.8595, 0.6664], ["Be", 0.9827, 0.1556, 0.701], ["O", 0.7982, 0.1499, 0.615], ["O", 0.4238, 0.1229, 0.7607], ["O", 0.7481, 0.5156, 0.9554], ["O", 0.7448, 0.6438, 0.7649], ["O", 0.9764, 0.2464, 0.8554], ["Be", 0.6694, 0.7423, 0.7293], ["Be", 0.2862, 0.4317, 0.7726], ["Be", 0.3816, 0.8825, 0.9176], ["O", 0.5299, 0.3779, 0.8959], ["O", 0.4999, 0.5681, 0.9425], ["Be", 0.5898, 0.9796, 0.6588], ["Be", 0.0025, 0.3495, 0.6388], ["Be", 0.8096, 0.3403, 0.6956], ["Be", 0.3794, 0.6361, 0.6386], ["O", 0.5429, 0.1414, 0.9755], ["O", 0.3902, 0.8792, 0.5034], ["O", 0.3785, 0.0314, 0.6128], ["Be", 0.5901, 0.0783, 0.9332], ["O", 0.2434, 0.8328, 0.6164], ["O", 0.5126, 0.3219, 0.7397], ["Be", 0.7858, 0.9585, 0.7175], ["O", 0.4878, 0.6935, 0.6609], ["Ti", 0.2298, 0.6981, 0.5777], ["Be", 0.064, 0.4575, 0.7915], ["Be", 0.828, 0.7592, 0.8826], ["O", 0.9677, 0.9846, 0.6113], ["O", 0.6322, 0.736, 0.9452], ["Be", 0.6388, 0.5942, 0.9305], ["Be", 0.0361, 0.5178, 0.5828], ["Be", 0.5964, 0.5998, 0.5417], ["Ti", 0.6738, 0.6196, 0.8234], ["O", 0.1306, 0.6762, 0.7358], ["Be", 0.9856, 0.567, 0.8608], ["Be", 0.2732, 0.9607, 0.5971], ["Be", 0.9292, 0.5391, 0.6633], ["O", 0.6931, 0.55, 0.8823], ["Be", 0.3297, 0.5757, 0.8173], ["Be", 0.7983, 0.7265, 0.6769], ["O", 0.2149, 0.7128, 0.5171], ["O", 0.5353, 0.787, 0.7423], ["O", 0.3477, 0.1882, 0.6786], ["Ti", 0.6845, 0.1037, 0.5697], ["O", 0.0095, 0.0511, 0.8179], ["O", 0.5496, 0.7055, 0.8268], ["Be", 0.4974, 0.3886, 0.794], ["Be", 0.6055, 0.3678, 0.7005], ["O", 0.977, 0.1592, 0.5616], ["Be", 0.1383, 0.1342, 0.5624], ["Be", 0.8772, 0.6898, 0.7896], ["Be", 0.9219, 0.1124, 0.8582], ["O", 0.1698, 0.0009, 0.5685], ["O", 0.0696, 0.7139, 0.9679], ["Be", 0.1662, 0.255, 0.7613], ["O", 0.9225, 0.4525, 0.8818], ["Be", 0.2248, 0.2734, 0.892], ["Be", 0.6389, 0.8523, 0.9128], ["O", 0.6443, 0.6189, 0.4936], ["Ti", 0.4898, 0.9757, 0.7606], ["O", 0.1021, 0.0926, 0.978], ["O", 0.1565, 0.7462, 0.8172], ["O", 0.1888, 0.5143, 0.7944], ["O", 0.2259, 0.995, 0.6761], ["Be", 0.5767, 0.5816, 0.6665], ["Be", 0.4686, 0.379, 0.6231], ["Be", 0.7277, 0.4022, 0.7787], ["Be", 0.8249, 0.5337, 0.9081], ["O", 0.6245, 0.69, 0.5792], ["Be", 0.7168, 0.057, 0.8032], ["O", 0.3423, 0.3402, 0.5139], ["O", 0.9997, 0.3836, 0.5859], ["Be", 0.5215, 0.7478, 0.6096], ["O", 0.1404, 0.9393, 0.7547], ["Be", 0.9559, 0.295, 0.5532], ["O", 0.1379, 0.3873, 0.6577], ["Be", 0.5387, 0.2123, 0.7751], ["O", 0.7798, 0.0874, 0.8522], ["Be", 0.0191, 0.343, 0.894], ["O", 0.337, 0.4081, 0.6172], ["Be", 0.939, 0.1332, 0.6146], ["O", 0.7577, 0.8294, 0.7078], ["O", 0.8992, 0.6328, 0.701], ["O", 0.9849, 0.9517, 0.5241], ["Be", 0.6446, 0.4108, 0.8688], ["O", 0.1218, 0.1646, 0.7196], ["O", 0.8775, 0.8768, 0.9868], ["O", 0.626, 0.4478, 0.8105], ["O", 0.8289, 0.7495, 0.5333], ["O", 0.2994, 0.7883, 0.7034], ["Be", 0.0042, 0.729, 0.7168], ["Be", 0.9267, 0.3011, 0.7668], ["O", 0.3873, 0.7608, 0.9467], ["O", 0.0456, 0.8092, 0.6697], ["Be", 0.7001, 0.1882, 0.8702], ["O", 0.9961, 0.2693, 0.9416], ["O", 0.463, 0.2603, 0.5922], ["Be", 0.5198, 0.0276, 0.8621], ["O", 0.9519, 0.7911, 0.7644], ["O", 0.5479, 0.4493, 0.6593], ["O", 0.4732, 0.9542, 0.6917], ["Be", 0.7707, 0.567, 0.7208], ["O", 0.841, 0.7733, 0.6279], ["Be", 0.4756, 0.2589, 0.8774], ["O", 0.3002, 0.8432, 0.8745], ["O", 0.5746, 0.1446, 0.8854], ["Be", 0.1989, 0.5198, 0.8969], ["O", 0.3913, 0.683, 0.5889], ["Ti", 0.1937, 0.2398, 0.6591], ["O", 0.8935, 0.6602, 0.9087], ["Be", 0.0623, 0.9165, 0.5721], ["O", 0.2762, 0.3271, 0.741], ["Be", 0.4493, 0.8032, 0.6971], ["O", 0.6059, 0.8696, 0.6222], ["O", 0.7251, 0.2198, 0.5303], ["O", 0.9424, 0.0506, 0.9061], ["O", 0.054, 0.3387, 0.7704], ["O", 0.9491, 0.0077, 0.704], ["Be", 0.3561, 0.0455, 0.6658], ["O", 0.8756, 0.2254, 0.7264], ["O", 0.4694, 0.2601, 0.8206], ["O", 0.6689, 0.169, 0.7729], ["O", 0.3957, 0.4714, 0.7972], ["O", 0.3613, 0.9063, 0.7878], ["Be", 0.0228, 0.6692, 0.9241], ["O", 0.2145, 0.2211, 0.5939], ["O", 0.2149, 0.1897, 0.8071], ["O", 0.0446, 0.7751, 0.5767], ["O", 0.7252, 0.0402, 0.9456], ["O", 0.9803, 0.5965, 0.6218], ["O", 0.7291, 0.4337, 0.7269], ["O", 0.351, 0.2347, 0.9006], ["Be", 0.3325, 0.9326, 0.8393], ["O", 0.3752, 0.0552, 0.8524], ["O", 0.3486, 0.6846, 0.7825], ["Be", 0.814, 0.0003, 0.9019], ["Be", 0.0475, 0.1215, 0.9278], ["O", 0.808, 0.9868, 0.7708], ["O", 0.7734, 0.9708, 0.5592], ["O", 0.5818, 0.9882, 0.8115], ["O", 0.4078, 0.3738, 0.9796], ["O", 0.9858, 0.5775, 0.8051], ["O", 0.1502, 0.1519, 0.5038], ["Be", 0.1115, 0.6329, 0.7892], ["O", 0.2696, 0.5423, 0.9459], ["Ti", 0.7326, 0.8167, 0.5879], ["O", 0.6917, 0.2625, 0.6839], ["Be", 0.8635, 0.3399, 0.8496], ["O", 0.9041, 0.3553, 0.5046], ["Be", 0.4738, 0.7294, 0.7846], ["O", 0.9948, 0.5755, 0.5315], ["Be", 0.2359, 0.6633, 0.7018], ["Be", 0.7008, 0.1504, 0.6535], ["Be", 0.2321, 0.7258, 0.8626], ["O", 0.0989, 0.6152, 0.8871], ["Be", 0.1066, 0.1542, 0.8384], ["O", 0.5477, 0.0506, 0.5362], ["Be", 0.9894, 0.7334, 0.6251], ["O", 0.7404, 0.313, 0.8726], ["O", 0.5901, 0.0974, 0.6248], ["Be", 0.466, 0.1301, 0.6039], ["O", 0.2743, 0.5869, 0.6641], ["O", 0.6877, 0.6361, 0.686], ["Be", 0.3536, 0.1665, 0.8131], ["O", 0.312, 0.6083, 0.8708], ["O", 0.9011, 0.4092, 0.6674], ["O", 0.3138, 0.0001, 0.9403], ["O", 0.0132, 0.2039, 0.65], ["Ti", 0.2332, 0.8045, 0.7676], ["O", 0.1589, 0.1445, 0.8907]]}, "structure_after_r2scan": {"lattice_angstrom": [[11.361, 0.0, 0.0], [0.0, 11.361, 0.0], [0.0, 0.0, 29.476]], "sites_fractional": [["Ge", 0.0413, 0.0299, 0.4829], ["Ge", 0.2453, 0.2453, 0.4734], ["Ge", 0.9707, 0.4837, 0.4828], ["Ge", 0.2838, 0.7741, 0.4758], ["Ge", 0.4856, 0.9828, 0.4856], ["Ge", 0.7709, 0.2631, 0.4794], ["Ge", 0.4525, 0.4437, 0.4924], ["Ge", 0.7408, 0.7202, 0.4807], ["Ge", 0.1211, 0.3836, 0.4335], ["Ge", 0.3806, 0.1179, 0.4325], ["Ge", 0.1359, 0.8827, 0.4324], ["Ge", 0.3849, 0.6117, 0.4374], ["Ge", 0.6167, 0.3747, 0.4383], ["Ge", 0.886, 0.1234, 0.4341], ["Ge", 0.6318, 0.8747, 0.4383], ["Ge", 0.8729, 0.6188, 0.4298], ["Ge", 0.0008, 0.2533, 0.3855], ["Ge", 0.2536, 0.0027, 0.3834], ["Ge", 0.0034, 0.7522, 0.387], ["Ge", 0.2516, 0.5051, 0.3865], ["Ge", 0.503, 0.2488, 0.3864], ["Ge", 0.7523, 0.9995, 0.3878], ["Ge", 0.5051, 0.7473, 0.3889], ["Ge", 0.7416, 0.4955, 0.3858], ["Ge", 0.125, 0.125, 0.3372], ["Ge", 0.375, 0.375, 0.3372], ["Ge", 0.125, 0.625, 0.3372], ["Ge", 0.375, 0.875, 0.3372], ["Ge", 0.625, 0.125, 0.3372], ["Ge", 0.875, 0.375, 0.3372], ["Ge", 0.625, 0.625, 0.3372], ["Ge", 0.875, 0.875, 0.3372], ["Ge", 0.0, 0.0, 0.2891], ["Ge", 0.25, 0.25, 0.2891], ["Ge", 0.0, 0.5, 0.2891], ["Ge", 0.25, 0.75, 0.2891], ["Ge", 0.5, 0.0, 0.2891], ["Ge", 0.75, 0.25, 0.2891], ["Ge", 0.5, 0.5, 0.2891], ["Ge", 0.75, 0.75, 0.2891], ["Ge", 0.125, 0.375, 0.2409], ["Ge", 0.375, 0.125, 0.2409], ["Ge", 0.125, 0.875, 0.2409], ["Ge", 0.375, 0.625, 0.2409], ["Ge", 0.625, 0.375, 0.2409], ["Ge", 0.875, 0.125, 0.2409], ["Ge", 0.625, 0.875, 0.2409], ["Ge", 0.875, 0.625, 0.2409], ["Ge", 0.0, 0.25, 0.1927], ["Ge", 0.25, 0.0, 0.1927], ["Ge", 0.0, 0.75, 0.1927], ["Ge", 0.25, 0.5, 0.1927], ["Ge", 0.5, 0.25, 0.1927], ["Ge", 0.75, 0.0, 0.1927], ["Ge", 0.5, 0.75, 0.1927], ["Ge", 0.75, 0.5, 0.1927], ["Ge", 0.125, 0.125, 0.1445], ["Ge", 0.375, 0.375, 0.1445], ["Ge", 0.125, 0.625, 0.1445], ["Ge", 0.375, 0.875, 0.1445], ["Ge", 0.625, 0.125, 0.1445], ["Ge", 0.875, 0.375, 0.1445], ["Ge", 0.625, 0.625, 0.1445], ["Ge", 0.875, 0.875, 0.1445], ["Ge", 0.0031, 0.0038, 0.0952], ["Ge", 0.2402, 0.2535, 0.097], ["Ge", 0.0026, 0.5036, 0.0967], ["Ge", 0.2537, 0.7479, 0.0951], ["Ge", 0.4943, 0.0007, 0.0941], ["Ge", 0.7518, 0.2444, 0.098], ["Ge", 0.5042, 0.5, 0.0978], ["Ge", 0.7377, 0.7556, 0.0949], ["Ge", 0.1169, 0.3728, 0.0445], ["Ge", 0.3503, 0.1192, 0.0496], ["Ge", 0.1317, 0.8782, 0.0482], ["Ge", 0.3828, 0.619, 0.0474], ["Ge", 0.6297, 0.3732, 0.0522], ["Ge", 0.8759, 0.1286, 0.0457], ["Ge", 0.6049, 0.8696, 0.0406], ["Ge", 0.8687, 0.6248, 0.0519], ["Ge", 0.9509, 0.2929, 0.9989], ["Ge", 0.2214, 0.0139, 0.991], ["Ge", 0.975, 0.7755, 0.0093], ["Ge", 0.2775, 0.4735, 0.0011], ["Ge", 0.4807, 0.2559, 0.0139], ["Ge", 0.7618, 0.9827, 0.0012], ["Ge", 0.4935, 0.7148, 0.9828], ["Ge", 0.7925, 0.4575, 0.0078], ["O", 0.7843, 0.7103, 0.8345], ["O", 0.5045, 0.9077, 0.9012], ["Be", 0.2064, 0.4763, 0.634], ["Be", 0.2873, 0.0939, 0.9], ["Ti", 0.951, 0.9462, 0.7717], ["O", 0.5053, 0.4865, 0.5442], ["O", 0.8251, 0.357, 0.8], ["O", 0.6839, 0.0362, 0.6935], ["Be", 0.9402, 0.6982, 0.5466], ["Be", 0.7153, 0.1617, 0.7272], ["Be", 0.3682, 0.2513, 0.7256], ["O", 0.7492, 0.8634, 0.8964], ["O", 0.1418, 0.3792, 0.8927], ["Be", 0.1235, 0.0238, 0.7171], ["Be", 0.3557, 0.6194, 0.9221], ["O", 0.1546, 0.5436, 0.5877], ["Be", 0.8928, 0.0109, 0.5617], ["Be", 0.3102, 0.2914, 0.5929], ["Be", 0.9692, 0.9254, 0.6619], ["Be", 0.4632, 0.4261, 0.9381], ["Be", 0.2113, 0.8577, 0.6681], ["Be", 0.9667, 0.153, 0.7025], ["O", 0.7815, 0.1417, 0.6162], ["O", 0.4046, 0.1138, 0.7624], ["O", 0.7396, 0.5125, 0.9561], ["O", 0.7224, 0.6314, 0.7659], ["O", 0.9623, 0.2373, 0.8567], ["Be", 0.6461, 0.7265, 0.7309], ["Be", 0.2656, 0.4255, 0.7737], ["Be", 0.3673, 0.8683, 0.917], ["O", 0.5148, 0.3691, 0.8976], ["O", 0.489, 0.5608, 0.9437], ["Be", 0.5684, 0.9707, 0.6596], ["Be", 0.9825, 0.3421, 0.6397], ["Be", 0.7907, 0.3309, 0.6969], ["Be", 0.3591, 0.6262, 0.6388], ["O", 0.5545, 0.1616, 0.9793], ["O", 0.3821, 0.8738, 0.5029], ["O", 0.3599, 0.0266, 0.6149], ["Be", 0.599, 0.1046, 0.9378], ["O", 0.2258, 0.8288, 0.6177], ["O", 0.4932, 0.3121, 0.7415], ["Be", 0.745, 0.9418, 0.7221], ["O", 0.4681, 0.6828, 0.6611], ["Ti", 0.2094, 0.6917, 0.5798], ["Be", 0.043, 0.4507, 0.7925], ["Be", 0.8113, 0.753, 0.8819], ["O", 0.9511, 0.9777, 0.6123], ["O", 0.6204, 0.7281, 0.9458], ["Be", 0.6277, 0.5874, 0.9316], ["Be", 0.0152, 0.5106, 0.584], ["Be", 0.5824, 0.5961, 0.5399], ["Ti", 0.6538, 0.6088, 0.8245], ["O", 0.1099, 0.6711, 0.7368], ["Be", 0.9688, 0.5626, 0.8626], ["Be", 0.2548, 0.9568, 0.5985], ["Be", 0.9069, 0.5305, 0.6639], ["O", 0.6794, 0.541, 0.8833], ["Be", 0.3147, 0.5686, 0.8188], ["Be", 0.7751, 0.7154, 0.6779], ["O", 0.1991, 0.7141, 0.5189], ["O", 0.5149, 0.7748, 0.7432], ["O", 0.3313, 0.1839, 0.6798], ["Ti", 0.6687, 0.0991, 0.5708], ["O", 0.9913, 0.0433, 0.8182], ["O", 0.5271, 0.6909, 0.8274], ["Be", 0.4778, 0.3786, 0.7973], ["Be", 0.587, 0.3566, 0.7026], ["O", 0.9623, 0.1525, 0.5623], ["Be", 0.1236, 0.1307, 0.5662], ["Be", 0.8564, 0.6814, 0.7909], ["Be", 0.9065, 0.1034, 0.8589], ["O", 0.1531, 0.9956, 0.5686], ["O", 0.0569, 0.7144, 0.9663], ["Be", 0.1488, 0.2489, 0.7635], ["O", 0.9097, 0.4436, 0.8832], ["Be", 0.2111, 0.2644, 0.8951], ["Be", 0.6208, 0.8417, 0.9118], ["O", 0.6313, 0.6165, 0.4917], ["Ti", 0.4688, 0.9665, 0.7624], ["O", 0.0902, 0.0829, 0.9787], ["O", 0.1355, 0.7377, 0.8185], ["O", 0.1674, 0.5065, 0.795], ["O", 0.2054, 0.9908, 0.6773], ["Be", 0.555, 0.5707, 0.6685], ["Be", 0.4496, 0.3738, 0.6258], ["Be", 0.7085, 0.3901, 0.7807], ["Be", 0.8117, 0.5257, 0.9082], ["O", 0.603, 0.6862, 0.5775], ["Be", 0.7002, 0.0492, 0.8036], ["O", 0.3374, 0.3389, 0.5074], ["O", 0.981, 0.3763, 0.5867], ["Be", 0.502, 0.7385, 0.6099], ["O", 0.1235, 0.9303, 0.7567], ["Be", 0.9409, 0.2875, 0.5537], ["O", 0.1167, 0.3848, 0.6595], ["Be", 0.5201, 0.2026, 0.7765], ["O", 0.7649, 0.0799, 0.8519], ["Be", 0.0059, 0.335, 0.8956], ["O", 0.319, 0.4077, 0.6194], ["Be", 0.9229, 0.1263, 0.6159], ["O", 0.732, 0.8162, 0.7092], ["O", 0.8763, 0.6216, 0.7021], ["O", 0.9691, 0.9457, 0.5245], ["Be", 0.6293, 0.4017, 0.8705], ["O", 0.1055, 0.1627, 0.7212], ["O", 0.8685, 0.8742, 0.9873], ["O", 0.6075, 0.4368, 0.8125], ["O", 0.8128, 0.7443, 0.5341], ["O", 0.2834, 0.7822, 0.7046], ["Be", 0.9805, 0.7207, 0.7176], ["Be", 0.9081, 0.2918, 0.7688], ["O", 0.3715, 0.7501, 0.9476], ["O", 0.0118, 0.7972, 0.6709], ["Be", 0.6849, 0.1797, 0.8694], ["O", 0.9821, 0.2605, 0.9427], ["O", 0.4428, 0.2551, 0.5952], ["Be", 0.504, 0.0138, 0.8651], ["O", 0.9289, 0.7829, 0.765], ["O", 0.5293, 0.4387, 0.6616], ["O", 0.455, 0.9463, 0.6933], ["Be", 0.7497, 0.5546, 0.7221], ["O", 0.8141, 0.7623, 0.6283], ["Be", 0.4591, 0.25, 0.8796], ["O", 0.276, 0.8338, 0.8762], ["O", 0.5615, 0.1342, 0.8879], ["Be", 0.1859, 0.5106, 0.8984], ["O", 0.371, 0.6752, 0.5893], ["Ti", 0.1736, 0.2383, 0.6657], ["O", 0.8834, 0.6527, 0.9052], ["Be", 0.0453, 0.9098, 0.574], ["O", 0.256, 0.3228, 0.7404], ["Be", 0.4315, 0.7929, 0.6987], ["O", 0.5838, 0.8617, 0.6226], ["O", 0.7164, 0.2143, 0.5308], ["O", 0.9289, 0.0416, 0.9066], ["O", 0.0348, 0.3312, 0.7716], ["O", 0.9618, 0.0064, 0.7055], ["Be", 0.3348, 0.0433, 0.668], ["O", 0.8577, 0.217, 0.7277], ["O", 0.4522, 0.25, 0.8228], ["O", 0.6511, 0.1623, 0.7739], ["O", 0.3759, 0.4612, 0.7989], ["O", 0.3437, 0.8945, 0.7904], ["Be", 0.0104, 0.6667, 0.9234], ["O", 0.1959, 0.2152, 0.5986], ["O", 0.1984, 0.1856, 0.8087], ["O", 0.025, 0.7686, 0.5783], ["O", 0.7163, 0.0362, 0.9469], ["O", 0.9564, 0.5887, 0.622], ["O", 0.7097, 0.4215, 0.7288], ["O", 0.3369, 0.225, 0.9039], ["Be", 0.3149, 0.9226, 0.8418], ["O", 0.3585, 0.0463, 0.8537], ["O", 0.3281, 0.6737, 0.7826], ["Be", 0.8012, 0.9911, 0.9039], ["Be", 0.0342, 0.1116, 0.9288], ["O", 0.7898, 0.9798, 0.7699], ["O", 0.7563, 0.9658, 0.5597], ["O", 0.5655, 0.9806, 0.8115], ["O", 0.3981, 0.3713, 0.9823], ["O", 0.9653, 0.5713, 0.8066], ["O", 0.1411, 0.1517, 0.5053], ["Be", 0.091, 0.6252, 0.79], ["O", 0.2576, 0.5334, 0.9471], ["Ti", 0.7108, 0.811, 0.5881], ["O", 0.6732, 0.2516, 0.6851], ["Be", 0.8489, 0.3308, 0.8516], ["O", 0.8953, 0.3487, 0.5038], ["Be", 0.4525, 0.7197, 0.7854], ["O", 0.9768, 0.5694, 0.5322], ["Be", 0.2139, 0.6595, 0.7028], ["Be", 0.6833, 0.1403, 0.6547], ["Be", 0.2086, 0.7147, 0.8649], ["O", 0.0878, 0.6087, 0.8876], ["Be", 0.0905, 0.1506, 0.8403], ["O", 0.5351, 0.0476, 0.5351], ["Be", 0.9654, 0.7256, 0.6268], ["O", 0.7257, 0.3038, 0.8749], ["O", 0.573, 0.0895, 0.6253], ["Be", 0.4477, 0.1255, 0.6073], ["O", 0.2486, 0.587, 0.6633], ["O", 0.6663, 0.6232, 0.6872], ["Be", 0.3359, 0.1566, 0.8146], ["O", 0.2977, 0.6002, 0.8717], ["O", 0.8792, 0.4003, 0.6676], ["O", 0.3054, 0.992, 0.9412], ["O", 0.9954, 0.1987, 0.6513], ["Ti", 0.2127, 0.7967, 0.7698], ["O", 0.1449, 0.1357, 0.8921]]}, "definitions": "The barrier for holes is the channel's valence edge less the insulator's, and that for electrons is the insulator's conduction edge less the channel's. By our own rule, the glass's valence edge passes over one filled level for every 20 anions, which in oxides usually puts it 0.2 to 0.7 eV under the highest, and with nitrogen can put it further. Its conduction edge passes over up to as many empty levels that are spread over fewer than ten atoms.", "run_times": ["r²SCAN and HSE06 on the channel's crystal in our DFT code (8 atoms): 44 s on 16 vCPUs (Intel Xeon).", "melt, quench and vibrations of the glass with PET-MAD, 6 runs (143 atoms): 4,485 to 5,767 s each on 4 vCPUs (AMD EPYC).", "r²SCAN relaxation of the glass in our DFT code, 6 runs (143 atoms): 129 to 551 s each on 16 vCPUs (AMD EPYC, Intel Xeon).", "levels of the glass in our DFT code, once with HSE06 and twice with dielectric-dependent PBE0, 6 runs (143 atoms): 207 to 788 s each on 16 vCPUs (AMD EPYC, Intel Xeon).", "melt and quench of the insulator on the channel with PET-MAD, 10 runs (278 atoms): 787 to 2,711 s each on 16 vCPUs (AMD EPYC, Intel Xeon).", "r²SCAN relaxation of the stack in our DFT code, 10 runs (278 atoms): 157 to 443 s each on 16 vCPUs (AMD EPYC, Intel Xeon)."]}